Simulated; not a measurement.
{"material": "R-3m BaTiF₆(01-12) on R-3c GaF₃(10-14)", "family": "junctions of semiconductors and insulators", "design": {"substrate": "GaF3", "film": "BaTiF6", "fit": 1}, "method": "One abrupt interface between two stoichiometric slabs in vacuum, at 0 K, with the film strained to the substrate. Indices are on the axes of each space group's standard setting. Each crystal was relaxed beforehand in r²SCAN+rVV10 in VASP. The learned potential PET-MAD ranked its faces and endings, and with D3 chose the arrangement, and but for magnetic metals and some other magnets set the film's thinning and inner displacements and each slab's far face, which DFT holds as they are. r²SCAN+rVV10 in our DFT code (PAW, 480 eV, dipole correction) relaxed up to 6 Å on each side of the interface, and the same atoms of each slab alone, for up to three pairs of endings. The values are those of the pair with the highest work of separation less the cost of its two cuts, which is the potential's less what the bare slabs gain in DFT. Band edges are those of the unstrained bulk crystals in HSE06, plus any spin–orbit shift from r²SCAN in VASP, lined up by the atoms' potentials in each slab's middle, and followed to the interface along any field there.", "check_against_measurements": {"summary": "The valence offsets were compared with published measurements on 103 pairs, whatever face was measured, and the conduction offsets on 40, many of them derived from measured gaps. They were 0.91 and 0.93 eV off (root mean square). Half of the valence offsets were within 0.38 eV, but 19 missed by over 1 eV, and the worst by 3.9 eV. Sorted afterwards, those with a face that is said to be made neutral by a partly filled plane, or with a warning of a field, did no better than predicting no change, and those with a gap of over 6 eV were about 1.2 eV off. The work and the dipole are unchecked. About a fifth of the library was added after this comparison: most of its magnets, ordered alloys and semimetals, every crystal of over 24 atoms, and those with Pr, Nd or a noble gas.", "properties": {"valence offset": {"bar": "missed, with a mean error in a change of 0.92 eV, against a bar of 0.35 and 1.76 for predicting no change", "least_change_taken_as_resolved": "0.95 eV"}, "conduction offset": {"bar": "missed, with a mean error in a change of 0.70 eV, against a bar of 0.35 and 1.42 for predicting no change", "least_change_taken_as_resolved": "0.95 eV"}}}, "known_limit": "Our DFT code often warns that a k-mesh, which is shifted off Γ, lacks the crystal's symmetry. For 107 bulk crystals with that warning, the HSE06 gaps were within 0.1 eV of VASP's. Its effect on the slabs is untested.", "warnings": ["Nothing tests how far the two crystals would react in time, or whether this interface could be grown. Other faces, endings or oxygen contents can give very different values."], "caution": "Some of these results are doubtful; see the notes after them.", "substrate": {"formula": "GaF3", "space_group": "R-3c", "lattice_lengths_A": [4.829, 4.829, 13.186], "face": "(10-14)", "cells_in_the_ending": 1, "outer_planes_before_relaxing": "F₂, Ga₂F₂ at 0.9 Å, F₂ at 1.9 Å, F₂ at 2.6 Å", "on_the_relaxed_bare_face": "each element's outermost atom lies at a depth of 0.0 Å for F and 1.5 Å for Ga", "hse06_gap_eV": 7.76, "r2scan_rvv10_gap_without_spin_orbit_coupling_eV": 6.19, "spin_orbit_coupling_included": true, "bare_ionisation_energy_eV": 13.69, "bare_electron_affinity_eV": 5.93}, "film": {"formula": "BaTiF6", "space_group": "R-3m", "lattice_lengths_A": [7.346, 7.346, 7.177], "face": "(01-12)", "cells_in_the_ending": 1, "outer_planes_before_relaxing": "F, F₂ at 1.1 Å, BaTi at 1.7 Å, F₂ at 2.3 Å", "on_the_relaxed_bare_face": "each element's outermost atom lies at a depth of 0.0 Å for F, 1.5 Å for Ti and 1.9 Å for Ba", "note": "The lattice lengths are the unstrained crystal's, and the bare levels the strained film's.", "hse06_gap_eV": 6.64, "r2scan_rvv10_gap_without_spin_orbit_coupling_eV": 4.98, "spin_orbit_coupling_included": true, "bare_ionisation_energy_eV": 10.33, "bare_electron_affinity_eV": 3.69}, "fit": "1 cell of BaTiF₆(01-12) on 1 of GaF₃(10-14), with [01-1-1] along [1-210], in 34.3 Å² and 104 atoms; the film is strained by −0.8% and −3.3% in the plane and +1.6% along its normal", "values": {"valence_offset_eV": 1.26, "conduction_offset_eV": 0.13, "work_of_separation_J_per_m2": 0.85, "shortest_distance_across_A": 1.91, "interface_dipole_eV": -2.1, "alignment": "between types I and II, as the two conduction edges are nearly level"}, "standard_errors": {}, "definitions": {"valence_offset_eV": "The film's valence edge less the substrate's.", "conduction_offset_eV": "The film's conduction edge less the substrate's.", "work_of_separation_J_per_m2": "The energy to part the interface into two relaxed slabs, with the film still strained.", "shortest_distance_across_A": "The shortest distance between an atom of the substrate and one of the film.", "interface_dipole_eV": "How far joining raises the film's levels against the substrate's, from where a common vacuum level puts them."}, "search": ["the learned potential PET-MAD, with D3's dispersion, relaxed 32 placings, and has a work of separation of 0.81 J/m² for this one", "GaF₃ ends, before relaxing and in one cell of its face, in F₂, Ga₂F₂ at 0.9 Å, F₂ at 1.9 Å, F₂ at 2.6 Å", "BaTiF₆ ends, before relaxing and in one cell of its face, in F, F₂ at 1.1 Å, BaTi at 1.7 Å, F₂ at 2.3 Å"], "other_endings": [], "bonding": "shortest distance across 1.91 Å (F–Ga, the film's atom first); contacts within 1.17 times their covalent radii and 0.7 Å of both atoms' shortest: F–Ga 2.9 per nm² at 1.91 Å, Ba–F 5.8 per nm² at 2.60–3.09 Å", "structure": {"cell_A": [[4.829, 0.0, 0.0], [0.0, 7.1, 0.0], [0.0, 0.0, 51.2]], "symbols": "F F Ga Ga F F F F F F Ga Ga F F F F F F Ga Ga F F F F F F Ga Ga F F F F F F Ga Ga F F F F F F Ga Ga F F F F F F Ga Ga F F F F F F F Ba Ti F F F F F F Ba Ti F F F F F F Ba Ti F F F F F F Ba Ti F F F F F F Ba Ti F F F F F F Ba Ti F F F", "substrate_atoms": 56, "positions_from_the_learned_potential_A": [[0.88, 5.49, 6.51], [3.91, 1.96, 6.54], [4.78, 1.6, 8.0], [0.05, 5.15, 7.99], [0.67, 3.36, 8.09], [4.18, 6.91, 8.09], [3.3, 4.6, 8.83], [1.54, 1.05, 8.83], [3.9, 1.95, 9.61], [0.94, 5.5, 9.6], [2.44, 4.88, 10.53], [2.39, 1.33, 10.53], [3.06, 6.67, 10.55], [1.77, 3.12, 10.55], [0.86, 0.76, 11.46], [3.97, 4.31, 11.45], [1.54, 5.19, 12.17], [3.29, 1.64, 12.17], [0.0, 1.06, 13.11], [0.0, 4.61, 13.11], [0.66, 2.84, 13.11], [4.17, 6.39, 13.11], [3.29, 4.03, 14.06], [1.54, 0.48, 14.06], [3.95, 1.38, 14.76], [0.88, 4.93, 14.76], [2.41, 4.35, 15.7], [2.41, 0.8, 15.7], [3.07, 6.12, 15.7], [1.76, 2.57, 15.7], [0.88, 0.22, 16.64], [3.95, 3.77, 16.64], [1.54, 4.66, 17.35], [3.29, 1.11, 17.35], [0.0, 0.53, 18.29], [-0.0, 4.08, 18.29], [0.66, 2.31, 18.29], [4.17, 5.86, 18.29], [3.29, 3.5, 19.22], [1.52, 7.07, 19.27], [3.94, 0.84, 19.94], [0.84, 4.39, 19.96], [2.4, 3.83, 20.84], [2.43, 0.28, 20.91], [3.06, 5.58, 20.83], [1.76, 2.06, 20.88], [0.93, 6.81, 21.88], [3.91, 3.18, 21.8], [1.62, 4.14, 22.57], [3.34, 0.59, 22.55], [0.03, 0.0, 23.54], [0.02, 3.61, 23.32], [0.69, 1.84, 23.41], [4.08, 5.33, 23.26], [4.48, 3.57, 25.06], [1.19, 6.24, 24.61], [4.03, 4.36, 44.69], [1.08, 2.9, 43.67], [1.07, 5.82, 43.67], [2.47, 0.8, 42.78], [0.03, 4.36, 43.14], [3.64, 5.61, 42.35], [3.64, 3.1, 42.35], [0.01, 0.81, 41.45], [0.82, 4.36, 41.39], [1.94, 6.64, 40.36], [1.94, 2.08, 40.36], [3.18, 4.36, 39.83], [0.75, 0.81, 39.71], [4.37, 2.08, 39.11], [4.37, 6.64, 39.11], [0.71, 4.36, 38.29], [1.53, 0.81, 38.02], [2.67, 3.11, 37.2], [2.67, 5.61, 37.21], [3.86, 0.81, 36.57], [1.45, 4.36, 36.57], [0.23, 5.61, 35.94], [0.23, 3.11, 35.94], [1.37, 0.81, 35.12], [2.19, 4.36, 34.85], [3.34, 6.66, 34.03], [3.34, 2.06, 34.03], [4.53, 4.36, 33.4], [2.12, 0.81, 33.4], [0.9, 2.06, 32.76], [0.9, 6.66, 32.76], [2.04, 4.36, 31.94], [2.86, 0.81, 31.67], [4.04, 3.12, 30.85], [3.97, 5.67, 30.92], [0.41, 0.83, 30.15], [2.82, 4.38, 30.24], [1.53, 5.59, 29.63], [1.72, 3.05, 29.52], [2.85, 0.66, 28.71], [3.64, 4.53, 28.58], [0.25, 6.96, 27.54], [4.52, 2.23, 27.56], [1.03, 4.48, 27.04], [3.49, 0.79, 26.96], [2.18, 1.95, 26.47], [2.89, 6.19, 26.62], [4.0, 0.73, 25.1]], "relaxed_positions_A": [[0.88, 5.49, 6.51], [3.91, 1.96, 6.54], [4.78, 1.6, 8.0], [0.05, 5.15, 7.99], [0.67, 3.36, 8.09], [4.18, 6.91, 8.09], [3.3, 4.6, 8.83], [1.54, 1.05, 8.83], [3.9, 1.95, 9.61], [0.94, 5.5, 9.6], [2.44, 4.88, 10.53], [2.39, 1.33, 10.53], [3.06, 6.67, 10.55], [1.77, 3.12, 10.55], [0.86, 0.76, 11.46], [3.97, 4.31, 11.45], [1.54, 5.19, 12.17], [3.29, 1.64, 12.17], [0.0, 1.06, 13.11], [0.0, 4.61, 13.11], [0.66, 2.84, 13.11], [4.17, 6.39, 13.11], [3.29, 4.03, 14.06], [1.54, 0.48, 14.06], [3.95, 1.38, 14.76], [0.88, 4.93, 14.76], [2.41, 4.35, 15.7], [2.41, 0.8, 15.7], [3.07, 6.12, 15.7], [1.76, 2.57, 15.7], [0.88, 0.22, 16.64], [3.95, 3.77, 16.64], [1.54, 4.66, 17.35], [3.29, 1.11, 17.35], [0.0, 0.53, 18.29], [0.0, 4.08, 18.29], [0.66, 2.31, 18.29], [4.17, 5.86, 18.29], [3.29, 3.5, 19.21], [1.52, 7.08, 19.26], [3.94, 0.85, 19.93], [0.85, 4.39, 19.95], [2.41, 3.84, 20.84], [2.43, 0.29, 20.91], [3.04, 5.6, 20.82], [1.77, 2.07, 20.87], [0.92, 6.82, 21.86], [3.91, 3.19, 21.8], [1.6, 4.15, 22.55], [3.34, 0.59, 22.53], [0.03, 0.01, 23.53], [0.01, 3.62, 23.33], [0.68, 1.84, 23.39], [4.08, 5.34, 23.28], [4.47, 3.56, 25.06], [1.23, 6.26, 24.56], [4.04, 4.36, 44.67], [1.08, 2.89, 43.65], [1.08, 5.82, 43.65], [2.47, 0.8, 42.76], [0.03, 4.36, 43.12], [3.64, 5.61, 42.33], [3.65, 3.1, 42.33], [0.01, 0.8, 41.43], [0.82, 4.35, 41.37], [1.95, 6.64, 40.34], [1.95, 2.07, 40.34], [3.18, 4.36, 39.82], [0.75, 0.81, 39.69], [4.37, 2.08, 39.09], [4.38, 6.64, 39.09], [0.71, 4.36, 38.27], [1.53, 0.81, 38.0], [2.67, 3.11, 37.19], [2.67, 5.61, 37.19], [3.87, 0.81, 36.55], [1.45, 4.36, 36.55], [0.23, 5.61, 35.92], [0.23, 3.1, 35.92], [1.37, 0.81, 35.1], [2.19, 4.36, 34.83], [3.34, 6.66, 34.01], [3.34, 2.06, 34.01], [4.53, 4.36, 33.38], [2.12, 0.81, 33.38], [0.9, 2.06, 32.74], [0.9, 6.65, 32.74], [2.04, 4.36, 31.92], [2.86, 0.81, 31.65], [4.04, 3.12, 30.83], [3.97, 5.67, 30.89], [0.41, 0.82, 30.16], [2.81, 4.38, 30.23], [1.53, 5.58, 29.62], [1.72, 3.05, 29.5], [2.85, 0.64, 28.7], [3.63, 4.52, 28.55], [0.25, 6.96, 27.53], [4.52, 2.22, 27.55], [1.03, 4.46, 27.07], [3.49, 0.78, 26.96], [2.18, 1.94, 26.46], [2.88, 6.18, 26.61], [4.01, 0.72, 25.08]], "largest_force_eV_per_A": 0.061}, "notes_on_the_results": {"warnings": ["The joined cell has rearranged, moving an atom of F in GaF₃ by 1.5 Å, and another search could end elsewhere.", "The calculated cell of GaF₃ differs in shape from its measured one by over 5%, so the fit and the strains may not be the real crystal's."]}, "run_times": ["structure search with the learned potential PET-MAD and D3 (104 atoms): 454 s on 16 vCPUs (AMD EPYC).", "r²SCAN+rVV10 potentials and edges of a bulk crystal in our DFT code, 2 runs (8 atoms): 5 to 7 s each on 16 vCPUs (AMD EPYC).", "HSE06 band edges of a bulk crystal in our DFT code, 2 runs (8 atoms): 7 to 15 s each on 16 vCPUs (AMD EPYC, Intel Xeon).", "r²SCAN+rVV10 relaxation of a slab in our DFT code, 3 runs (48 to 104 atoms): 29 to 176 s each on 16 vCPUs (AMD EPYC).", "r²SCAN+rVV10 single point of a slab in our DFT code, 3 runs (48 to 104 atoms): 30 to 188 s each on 16 vCPUs (AMD EPYC, Intel Xeon)."]}